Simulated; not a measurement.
{"formula": "Cu2CdSiTe2Se2", "space_group": "Fmm2", "property": "point defect", "of": {"defect": "Al on Si's site"}, "method": {"name": "r²SCAN+rVV10 supercell at one k-point, searched from several starting structures in PBEsol, corrected for its size, and set against HSE06's band edges", "program": "VASP 6.6.1, with our DFT code for the band edges and the permittivity, and pydefect 0.10.1 for the correction", "known_error": "Twenty-four acceptors' levels were 0.26 eV from measured ones on average, and mostly too deep; formation energies were 0.5 eV off for Schottky and Frenkel pairs, nearly all in halides, and a like calculation of neutral oxygen vacancies was 0.8 eV off."}, "notes": ["Charges from +1 to −1 were calculated, in a supercell of 48 atoms whose images lie 11.0 Å apart. There, at one mean-value k-point, away from Γ, VASP relaxed eight defect structures with PBEsol, and then, with r²SCAN+rVV10, the best at each charge that the defect held. A relaxation stops, often at its first step in the second functional, once it is predicted to gain under 4 meV more in the first or 8 meV in the second, and that gain is counted. One that runs out of steps may have up to 50 meV left. The size correction (after Kumagai and Oba) uses a static permittivity of 11.5 to 12.5 by axis.", "Only the nearest neighbours are listed, so longer bonds may be left out.", "The remaining notes are on the crystal's structure and ground state.", "r²SCAN+rVV10 puts Cu's and Ag's filled d levels too high, so such a compound's gap is typically 0.6 to 1.1 eV too narrow, and can close."], "caution": "Some of these results are doubtful; see the notes after them.", "values": {"host_band_gap_eV": 1.18, "stable_charges": [0, -1], "transition_levels": [{"charges": "0/-1", "above_valence_band_eV": 0.04, "below_conduction_band_eV": 1.14, "kind": "shallow acceptor"}], "formation_energy_with_fermi_level_at_valence_band_top_eV": {"0": 0.8, "-1": 0.84}, "formation_energy_with_fermi_level_in_mid_gap_eV": 0.25, "growth_for_these_energies": {"favours_the_defect": "most", "chemical_potentials_from_elements_at_0_K_eV": {"Al": -1.71, "Si": -0.31}, "in_equilibrium_with": ["the phases into which the crystal would decompose, in its place", "solid CdTe from the Materials Project", "solid Cu₄Si from our own calculations", "solid Cu₇Te₄ from OQMD", "solid SiSe₂ (structure by analogy)", "solid Cd₄SiSe₆ from the Materials Project", "solid CuAlSe₂ from the Materials Project"]}}, "structure": {"cell": {"a": 8.347, "b": 8.419, "c": 11.27}, "sites": [["Cu", "8b", 0.25, 0.25, 0], ["Cd", "4a", 0, 0, 0.2271], ["Si", "4a", 0, 0, 0.7296], ["Te", "8c", 0, 0.2308, 0.8715], ["Se", "8d", 0.2215, 0, 0.6047]], "relaxed_in": "r²SCAN+rVV10", "starting_structure": "a calculated one from the Open Quantum Materials Database"}, "ground_state": {"method": "r²SCAN+rVV10", "program": "our DFT code", "energy_above_hull_meV_per_atom": 32, "magnetic_order": "none"}, "notes_on_the_results": {"notes": ["Aligned by the mean electrostatic potential, HSE06's valence-band top lies 0.47 eV below r²SCAN+rVV10's, and its conduction-band bottom 0.14 eV above r²SCAN+rVV10's, whose gap is 0.57 eV with the supercell's settings. These values leave out spin–orbit coupling, which narrows the ground state's gap by 0.09 eV. Unless it is said below, a deep level stays put while those edges move, so its depth changes by that edge's shift.", "The level (0/−1) is shallow: no deeper state of its hole was found by a search that began in PBEsol, and a hydrogen-like model with a calculated band mass of 0.48 free-electron masses binds it by roughly 0.044 eV.", "At a charge of −1, it has 2 Se at 2.39 Å and 2 Te at 2.58 Å, where Si had 2 Se at 2.32 Å and 2 Te at 2.52 Å.", "These energies put the crystal 32 meV per atom above its competing phases of other formulas, so it is taken as level with them, which narrows the chemical potentials' range or fixes them.", "With the Fermi level less than 0.34 eV below the conduction-band bottom its energy is below zero, so it would form until it had pushed the Fermi level back."]}, "run_times": {"this_property": ["Our DFT code, r²SCAN single point, 2 runs (8 atoms): 12 s (4×4×4 k-mesh) and 23 s (200 k-points) on 4 vCPUs (AMD EPYC).", "Our DFT code, r²SCAN single point with band energies, 4 runs (8 atoms): from 16 s (5×5×5 k-mesh, bands at 4 k-points) to 46 s (128 k-points, bands at 110 k-points) on 4 vCPUs (AMD EPYC), summing to 99 s.", "Our DFT code, HSE06 single point with band energies (8 atoms, 75 k-points, bands at 1 k-point): 63 s on 16 vCPUs (AMD EPYC).", "Our DFT code, r²SCAN DFPT Γ-point phonons, permittivity and Born charges with their ground state (8 atoms, 200 k-points, further k-points of its own for the field's response): 97 s on 16 vCPUs (AMD EPYC).", "pydefect, finite-size charge corrections, 7 runs: 2 s each on 4 vCPUs (AMD EPYC), summing to 14 s.", "Its runs, timed or not, include those on the perfect crystal, and any on an element, but not those behind its hull of competing phases."]}}